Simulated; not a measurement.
{"material": "amorphous La₀.₈Sc₀.₂O₁.₅ on GaN", "family": "amorphous insulators on GaN and silicon carbide", "design": {"channel": "GaN", "host": "La", "guest": "Sc", "share": 0.2, "nitrogen": 0}, "what": "band alignment of amorphous La₀.₈Sc₀.₂O₁.₅ on GaN(0001)", "method": "The line-up is the mean of 10 stacks in r²SCAN, and the insulator's edges are the median of 6 vibrating cells in dielectric-dependent PBE0. All were quenched with the learned potential PET-MAD. The channel's edges are HSE06's, with spin–orbit coupling. The code is our DFT code, but for the channel's lattice and spin–orbit shift and the permittivity, which are VASP's. The interfaces are abrupt, with no interlayer. A stack has a gap if r²SCAN gives it over 0.3 eV at its one k-point. The others are averaged in, and the barriers are unsound if they are the majority. The optical permittivity is from r²SCAN in VASP.", "check_against_measurements": {"summary": "Barriers for holes were compared with 18 photoemission values from three groups, mostly of simple oxides on GaN. A change of insulator within one group's values was 0.63 eV off, against 1.03 eV for predicting no change, but among the metal oxides alone it was hardly better than predicting no change. Barriers for electrons failed the same check (1.6 eV off, no better than no change), and oxynitrides, the interface's own dipole and the other properties are unchecked.", "properties": {"barrier for holes": {"bar": "missed, with an error in a change of 0.63 eV, where 0.5 was allowed and predicting no change gives 1.03", "least_change_taken_as_resolved": "0.65 eV"}}, "failed": {"barrier for electrons": "an error in a change of 1.63 eV, against a bar of 0.50 and 1.60 for predicting no change"}}, "known_limit": "Against 12 measured cases on GaN and SiC, ten of this method's conduction edges were within about 0.8 eV, as often high as low. MgO's was about 3 eV too low, and that of an oxide of Al and Ti 1.5 eV too high. So a change in the barrier for electrons between insulators was no better than predicting none.", "caveats": ["By our own rule, a cell is partly crystallised if its cations' strongest Bragg peak is over half a perfect crystal's. Glassy ones have 0.15 to 0.4 of it, and some lie between.", "The hybrid's gaps of these glasses can miss those of real films by about 2 eV either way. Silica's is 9.9 eV against a measured 8.9 (Afanas'ev and Stesmans, 2000), and MgO's barriers on GaN are 2.3 eV for holes and 0.1 for electrons, against a measured 1.2 and 2.8 (Supardan and colleagues, 2019)."], "against_photoemission": "This very pair wasn't compared. In the check's La₂O₃ on GaN, the barrier for holes is 0.97 eV below one group's measured value. This design may miss by another amount.", "percent_of_stacks_with_a_gap": 100.0, "channel_gap_ev": 3.154, "values": {"electron_barrier_ev": 2.052, "hole_barrier_ev": 0.119, "insulator_gap_ev": 5.325, "density_g_cm3": 5.677, "optical_permittivity": 4.173}, "standard_errors_of_sampling": {"electron_barrier_ev": 0.13, "hole_barrier_ev": 0.112, "insulator_gap_ev": 0.081, "density_g_cm3": 0.06, "optical_permittivity": 0.035}, "partly_crystallised_but_counted_with_the_rest": {"stacks": "0 of 10", "cells_of_the_glass": "1 of 6"}, "definitions": "The barrier for holes is the channel's valence edge less the insulator's, and that for electrons is the insulator's conduction edge less the channel's. By our own rule, the glass's valence edge passes over one filled level for every 20 anions, which in oxides usually puts it 0.2 to 0.7 eV under the highest, and with nitrogen can put it further. Its conduction edge passes over up to as many empty levels that are spread over fewer than ten atoms.", "run_times": ["r²SCAN and HSE06 on the channel's crystal in our DFT code (4 atoms): 11 s on 16 vCPUs (Intel Xeon).", "melt, quench and vibrations of the glass with PET-MAD, 6 runs (100 atoms): 1,864 to 2,225 s each on 4 vCPUs (AMD EPYC).", "r²SCAN relaxation of the glass in our DFT code, 6 runs (100 atoms): 293 to 573 s each on 16 vCPUs (AMD EPYC, Intel Xeon).", "levels of the glass in our DFT code, once with HSE06 and twice with dielectric-dependent PBE0, 6 runs (100 atoms): 297 to 589 s each on 16 vCPUs (AMD EPYC, Intel Xeon).", "melt and quench of the insulator on the channel with PET-MAD, 10 runs (277 atoms): 613 to 1,543 s each on 16 vCPUs (AMD EPYC, Intel Xeon).", "r²SCAN relaxation of the stack in our DFT code, 10 runs (367 atoms): 450 to 1,700 s each on 16 vCPUs (AMD EPYC, Intel Xeon)."]}